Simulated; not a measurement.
{"formula": "BiOCl", "space_group": "P4/nmm", "property": "point defect", "of": {"defect": "C on O's site"}, "method": {"name": "HSE06 supercell at one k-point, with the atoms held where r²SCAN+rVV10 left them after a search in PBEsol, and corrected for its size", "program": "VASP 6.6.1, with our DFT code for the band gap and the permittivities, and pydefect 0.10.1 for the correction"}, "notes": ["Charges from +4 to −2 were calculated, in a supercell of 48 atoms whose images lie 10.7 Å apart. There, at one mean-value k-point, away from Γ, VASP relaxed 27 defect structures with PBEsol, and then, with r²SCAN+rVV10, the best at each charge that the defect held. A relaxation stops, often at its first step in the second functional, once it is predicted to gain under 4 meV more in the first or 8 meV in the second, and that gain is counted. One that runs out of steps may have up to 50 meV left. The size correction (after Kumagai and Oba) uses a static permittivity of 12 to 59 by axis.", "In such a compound of Bi, HSE06's gap may be too wide as well as too narrow, and the levels' depths err with it.", "The remaining notes are on the crystal's structure and ground state.", "Without spin–orbit coupling, a wide gap in r²SCAN+rVV10 of an oxide of Bi is typically within about 10% of the measured edge of absorption.", "With spin–orbit coupling a gap in r²SCAN+rVV10 is usually too narrow, so it needn't be nearer the real one than the gap without."], "caution": "Some of these results are doubtful; see the notes after them.", "structure": {"origin_choice": 2, "cell": {"a": 3.887, "c": 7.377}, "sites": [["Bi", "2c", 0.25, 0.25, 0.17], ["O", "2a", 0.75, 0.25, 0], ["Cl", "2c", 0.25, 0.25, 0.6492]], "relaxed_in": "r²SCAN+rVV10", "starting_structure": "a measured one from the Crystallography Open Database"}, "values": {"host_band_gap_eV": 3.58, "stable_charges": [4, 3, 2, -2], "further_charges_may_be_stable": true, "transition_levels": [{"charges": "+4/+3", "above_valence_band_eV": 1.57, "below_conduction_band_eV": 2.01}, {"charges": "+3/+2", "above_valence_band_eV": 1.9, "below_conduction_band_eV": 1.68}, {"charges": "+2/-2", "above_valence_band_eV": 2.25, "below_conduction_band_eV": 1.33}]}, "ground_state": {"method": "r²SCAN+rVV10", "program": "our DFT code", "energy_above_hull_meV_per_atom": 0, "magnetic_order": "none"}, "notes_on_the_results": {"notes": ["VASP then ran HSE06 on seven of the defect's structures and on the perfect cell, with the atoms held. Those are the states that were stable in r²SCAN or might become so, and the hybrid hasn't tested any other charge. The valence-band top is the perfect cell's highest level, moved by r²SCAN's step from its k-point to the true top, and the gap of 3.6 eV is HSE06's by our DFT code. These values leave out spin–orbit coupling, which narrows the ground state's gap by 0.33 eV.", "As the Fermi level rises through the gap, the defect's charge goes from +4 to +3, then +2, then −2. (+4/+3) lies 1.57 eV above the valence-band top and 2.01 eV below the conduction-band bottom. (+3/+2) lies 1.90 eV above the valence-band top and 1.68 eV below the conduction-band bottom. (+2/−2) lies 2.25 eV above the valence-band top and 1.33 eV below the conduction-band bottom. It takes more than one electron at once (negative U), and there the charge +1 lies 0.61 eV higher, 0 lies 0.96 eV higher and −1 lies 0.41 eV higher.", "Counting from the valence-band top, the study from r²SCAN+rVV10's energies, in the same gap, has (+4/+3) at 1.44 eV; (+3/+2) at 1.92 eV; (+2/−2) at 2.18 eV.", "At a charge of −2, it has 4 Bi at 2.23 Å and 4 O at 2.83 Å, where O had 4 Bi at 2.31 Å and 4 O at 2.75 Å. At a charge of +2, it has 1 O at 1.29 Å and 2 Bi at 2.34 Å, where O had 4 Bi at 2.31 Å and 4 O at 2.75 Å (of which 2 Bi are now 3.70 Å away and 3 O are now 3.20 to 4.23 Å away), and lies 1.6 Å off the site. At a charge of +3, with one unpaired electron and 80% of the atoms' spin on one C, one O and two Bi, it has 1 O at 1.22 Å and 2 Bi at 2.48 Å, where O had 4 Bi at 2.31 Å and 4 O at 2.75 Å (of which 2 Bi are now 3.65 Å away and 3 O are now 3.16 to 4.20 Å away), and lies 1.6 Å off the site. At a charge of +4, it has 2 O at 1.21 to 2.75 Å and 1 Bi at 2.51 Å, where O had 4 Bi at 2.31 Å and 4 O at 2.75 Å (of which 3 Bi are now 2.90 to 3.94 Å away and 2 O are now 3.43 to 3.95 Å away), and lies 1.5 Å off the site, and 2 Bi atoms have moved 0.7 to 0.8 Å away from the defect's site.", "At a charge of +4, HSE06 leaves a force of 1.3 eV/Å, net of any in the perfect cell, on an atom, so that state might gain up to some tenths of an eV by relaxing.", "No charge more positive than +4 was calculated, though it may reach one, so a level may be missing. Only the nearest neighbours are listed, so longer bonds may be left out."], "on_the_method": {"known_error": "Only two deep acceptors' levels were checked, which were 0.06 and 0.13 eV deeper than measured."}}, "run_times": {"this_property": ["Our DFT code, r²SCAN single point, 2 runs (6 atoms): 3 s (72 k-points) and 6 s (384 k-points) on 4 vCPUs (AMD EPYC).", "Our DFT code, r²SCAN single point with band energies, 4 runs (6 atoms, 72 k-points): from 4 s (bands at 10 k-points) to 7 s (bands at 51 k-points) on 4 vCPUs (AMD EPYC), summing to 22 s.", "Our DFT code, HSE06 single point with band energies (6 atoms, 75 k-points, bands at 4 k-points): 16 s on 16 vCPUs (AMD EPYC).", "Our DFT code, r²SCAN single point with band energies (6 atoms, 216 k-points, bands at 4 k-points): 6 s on 4 vCPUs (AMD EPYC).", "Our DFT code, r²SCAN DFPT Γ-point phonons, permittivity and Born charges with their ground state (6 atoms, 72 k-points, further k-points of its own for the field's response): 26 s on 4 vCPUs (AMD EPYC).", "Our DFT code, r²SCAN DFPT Γ-point phonons with their ground state (6 atoms, 300 k-points): 18 s on 16 vCPUs (AMD EPYC).", "pydefect, finite-size charge corrections, 33 runs: 2 to 4 s each on 4 vCPUs (AMD EPYC), summing to 79 s.", "Its runs, timed or not, include those on the perfect crystal, and the semilocal search for the defect's structures."]}}